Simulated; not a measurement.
{"formula": "TiSn2O4", "space_group": "P4_2/mbc", "property": "band gap", "method": {"name": "HSE06, without phonons or spin–orbit coupling, but for the values that name the coupling", "program": "dft", "known_error": "In our tests on 31 oxides and halides of Zn, Cd, Ga, In, Ge, Sn or Sb, HSE06's gap was nearly always narrower than the measured one, by 0.55 eV on average."}, "notes": ["HSE06's band edges were sought on its k-mesh, at points where the ground state's bands lie at or near their edges, and where its own levels pointed to a narrower gap. So a place that symmetry doesn't fix is usually taken from those bands, and is only rough.", "The change that spin–orbit coupling makes to the gap is from HSE06 made self-consistent with it.", "Coordinates of k are in the reciprocal axes of the conventional cell."], "structure": {"cell": {"a": 8.533, "c": 5.923}, "sites": [["Ti", "4d", 0, 0.5, 0.25], ["Sn", "8h", 0.148, 0.1633, 0], ["O", "8g", 0.3366, 0.8366, 0.25], ["O", "8h", 0.0979, 0.6192, 0]], "relaxed_in": "r²SCAN", "starting_structure": "a calculated one from the Materials Project"}, "values": {"band_gap_eV": 1.95, "gap_type": "indirect", "valence_top_at": "near k = (0.3, 0, 0)", "conduction_bottom_at": "Γ", "least_direct_gap_eV": 1.99, "least_direct_gap_at": "Γ", "band_gap_with_spin_orbit_eV": 1.95, "gap_type_with_spin_orbit": "indirect, but nearly direct", "least_direct_gap_with_spin_orbit_eV": 1.97}, "measured": ["The measured optical gap is about 1.5 eV, the onset of the photovoltage, at an unstated temperature, by surface photovoltage spectroscopy, on a powder, taken here to be of the form with space group P4_2/mbc (Boltersdorf et al., Chemistry of Materials, 2016).", "A measured optical gap includes the effect of vibrations, which usually narrow it, by as much as 1 eV in the widest gaps. The exciton's binding lowers it too, and only some calculations include that. It can lie above a calculated one where the gap is indirect or forbidden, or where it is read from a Tauc plot, which depends on the kind of transition that is assumed."], "ground_state": {"method": "r²SCAN", "program": "dft", "energy_above_hull_meV_per_atom": 22, "band_gap_eV": 1.22, "band_gap_with_spin_orbit_eV": 1.22, "magnetic_order": "none"}, "notes_on_the_results": {"notes": ["At their nearest, the two edges' k-points lie 0.22 Å⁻¹ apart."]}, "run_times": {"this_property": ["HSE06 single point with band energies, 2 runs (28 atoms, bands at 1 k-point): 45 s (8 k-points) and 4.3 min (54 k-points) on 16 vCPUs (AMD EPYC).", "HSE06+SOC single point with band energies (28 atoms, 8 k-points, bands at 1 k-point): 3.5 min on 32 vCPUs (AMD EPYC).", "Together these used 3.2 vCPU-hours."]}}